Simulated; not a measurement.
{"fragment": "SiCl2CH3", "formula": "SiCH3Cl2", "face": "HfSi(210)", "about": "Part of a network of reactions for the thermal atomic layer deposition of HfSi on itself. The slab was cut from the crystal at rev-vdW-DF2's lattice (a = 6.878, b = 3.778, c = 5.234 Å), and is 6.0 Å thick, with its lowest 42% of atoms held and Si outermost. In rev-vdW-DF2 it had the lowest surface energy of 39 endings of 9 low-index faces that aren't polar, each in its smallest cell, at chemical potentials midway between those of the film's equilibria with its two neighbouring solids. In rev-vdW-DF2's tests of this slab with Cl, CO and an adatom, a finer k-mesh than the energies' moved an energy of adsorption by up to 0.004 eV (0.2%), a wider cell (where the site was the same) by 0.009 eV (0.5%), and more held layers by 0.07 eV (4.1%), where the percentages are of those energies' mean size.", "method": "Plane-wave PAW DFT. rev-vdW-DF2 made the structures and vibrations, from starts that learned potentials proposed, and r²SCAN+rVV10, optB88-vdW and RPBE are single points on those structures. optB88-vdW is close kin to rev-vdW-DF2, so their agreement shows little, and RPBE has no dispersion, so it binds large fragments too weakly. A star marks what is adsorbed. Each fragment is alone in its cell on a clean face, where a film that grows is crowded and rough. Energies are electronic, with no zero-point energy unless they say so. The slab is Hf24Si24, with its lowest 20 atoms held, in a cell of 1.07 nm² by 22.5 Å, with a dipole correction. Its k-mesh is 2×2 shifted for structures and 3×3 for energies, which are extrapolated from a Gaussian smearing of 0.2 eV. Each energy had a search for lower electronic states. rev-vdW-DF2's also tested for a magnet, and the other methods have spin only where it found one. Free molecules and solids were relaxed in rev-vdW-DF2 too, in cells and meshes of their own, and each method has one cutoff for them and the slab. Atoms count as bonded within 1.22 times the sum of their covalent radii plus 0.1 Å, and hollows of different stacking aren't told apart. Wavenumbers are with the slab held still, so by the reduced mass the stretch of a bond to one of its atoms is too low, by up to about half where that atom is much the lighter.", "search": "The learned potential PET-MAD relaxed 112 starts, which were made by docking it at random sites. It then tried 64 changes to the lowest. Another learned potential relaxed 144 more starts. DFT relaxed 2 of the proposed structures.", "known_errors": ["Against 9 binding energies of H, O and small molecules on Ru, Rh and Ir, derived from measurements, the mean absolute error was 0.33 eV (29% of the mean size) in rev-vdW-DF2, 0.49 (43%) in r²SCAN+rVV10, 0.33 (29%) in optB88-vdW and 0.29 (25%) in RPBE. In rev-vdW-DF2, all of them were too strong. RPBE's error is mostly that of NH₃ and two alkanes, which it binds too weakly or not at all. In rev-vdW-DF2, 7 differences between them of over 0.2 eV (0.61 on average) were 25% off, and 100% had the right sign. So rev-vdW-DF2 missed our pass mark (0.2 eV and 25%, with differences under 50% off and 85% right in sign). Trends between faces are barely tested. No measured case had a halogen, a precursor or a large ligand, or was on Mo or a compound.", "A random 75 early fragments were searched again, about three times as hard and from another seed. In rev-vdW-DF2 that found a state over 0.1 eV lower (3% of a mean formation energy) in 6 of them, by at most 0.8 eV. The larger ones among them had had about 50 to 65 starts on PET-MAD, where later ones have 112."], "first_starts_that_became_something_else_on_PET-MAD": {"SiClCH3* + Cl*": 11, "SiCH3* + 2 Cl*": 4}, "formation_energy_eV": {"reaction": "CH4(g) + SiH4(g) + 2 HCl(g) → SiCl2CH3* + 3.5 H2(g)", "rev-vdW-DF2": -3.2, "r²SCAN+rVV10": -3.21, "optB88-vdW": -3.28, "RPBE": -1.85, "range": "1.43 eV, 50% of their mean size (0.08 eV without RPBE)", "signs": "agree"}, "in_rev-vdW-DF2": {"bonded": "Si to 1 Hf; Cl to 1 Hf (×2)", "bonds_to_the_slab_Å": {"Si5–Hf(s)": [2.63], "Cl6–Hf(s)": [2.62], "Cl7–Hf(s)": [2.68]}, "own_bonds_Å": {"C1–H2": 1.1, "C1–H3": 1.1, "C1–H4": 1.1, "C1–Si5": 1.88, "Si5–Cl6": 2.32, "Si5–Cl7": 2.3}, "bader_charge_e": -0.74, "bader_charges_e": {"C1": -0.71, "H2": 0.03, "H3": 0.03, "H4": 0.02, "Si5": 1.31, "Cl6": -0.71, "Cl7": -0.71}, "work_function_eV": {"clean": 4.4, "with_it": 4.4}, "d_band_centre_of_the_bonded_atoms_when_clean_eV": 1.4, "largest_move_of_a_slab_atom_Å": 0.2, "wavenumbers_cm-1": "65 73 82 121 147 162 168 182 202 239 270 312 663 748 756 1215 1393 1394 2938 3017 3033", "poses_and_their_eV_above_it_on_the_structures_mesh": [["Si to 1 Hf; Cl to 1 Hf (×2)", 0.0], ["Si to 1 Hf; Cl to 1 Hf (×2)", 0.32]], "structure_Å": "C1 0.00 0.00 3.28; H2 0.10 1.10 3.26; H3 -0.57 -0.30 4.18; H4 1.01 -0.44 3.33; Si5 -0.83 -0.56 1.69; Cl6 -2.95 0.20 2.23; Cl7 -1.17 -2.76 2.28; Hf(s) -0.24 -0.30 -0.86; Hf(s) -3.22 1.02 -0.25; Hf(s) -0.88 -3.55 -0.27"}, "run_times": ["a search for a fragment's poses with the learned potential PET-MAD (55 atoms): 278 s on 16 vCPUs (AMD EPYC).", "relaxations with a learned potential, and not DFT (55 atoms): 22 s on one shared H100.", "rev-vdW-DF2 relaxation of a slab, 3 runs (48 to 55 atoms): 69 to 153 s each on 16 vCPUs (Intel Xeon).", "rev-vdW-DF2 single point on a slab, with a search for lower electronic states, 3 runs (48 to 55 atoms): 25 to 254 s each on 16 vCPUs (Intel Xeon).", "r²SCAN+rVV10 single point on a slab, with a search for lower electronic states, 2 runs (48 to 55 atoms): 90 to 120 s each on 16 vCPUs (AMD EPYC).", "optB88-vdW single point on a slab, with a search for lower electronic states, 2 runs (48 to 55 atoms): 44 to 50 s each on 16 vCPUs (AMD EPYC).", "RPBE single point on a slab, with a search for lower electronic states, 2 runs (48 to 55 atoms): 24 to 94 s each on 16 vCPUs (AMD EPYC, Intel Xeon).", "rev-vdW-DF2 force constants of an adsorbate by finite differences in the DFT code, 2 runs (55 atoms): 290 to 440 s each on 16 vCPUs (AMD EPYC, Intel Xeon)."]}